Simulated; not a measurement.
{"formula": "Ba5LaTe6", "space_group": "C2/m", "property": "orbital make-up of the electronic states", "method": {"name": "r²SCAN+rVV10, with Löwdin's projections of the states", "program": "our DFT code", "known_error": "In our tests on 61 crystals, our DFT code and VASP agreed within 0.05 eV on a centre and 1 point on a share nine times in ten, but another choice of orbitals often changes a share by 10 to 60% of itself, and typically moves a centre by 0.1 eV, or by 0.3 for an early metal's d and 0.7 for a metal's p."}, "notes": ["Our DFT code projects the states on free atoms' orbitals, made orthogonal by Löwdin's method, and our own script averages over energy, so counts and shares are approximate.", "A shell's centre is the mean energy of the middle 80% of its filled states, over all its element's atoms, and its marks are the means around their 10% and 90% points. Its count includes its share of the bonds, so a formally empty shell has one too.", "Energies are from the Fermi level, and states are counted down to −12 eV, or −17 for Ba 5p, La 5d, Te 5s and Te 5p. A shell may have gaps between its marks, so its centre is a mean and needn't be a level. Weight in a distant band can pull a mark far out, and the centre too.", "Densities of states are of both spins, and are converged to about 5%, except beside narrow peaks and in dips. Those at the Fermi level are averaged over about 0.1 eV, so beside a steep edge they take in its tail.", "The rest of the states lies in shells that aren't named, such as most elements' outer s, or in no orbital, as between the atoms. Most metals' empty p shells aren't projected on, so their neighbours' counts and shares take in part of that weight.", "The empty d shell of Ba is projected on for the shares, and not for the counts.", "The d shells of Ba and La are wide enough to take in part of the neighbours' states, so their weight in the filled states and at the Fermi level can be too high.", "The f shell of La is empty in the free atom, so its count is mixed in from other states, and its weight in the filled states and at the Fermi level depends much on the projection.", "These states are calculated without spin–orbit coupling, which would split Ba 5p and Te 5p."], "structure": {"cell": {"a": 8.458, "b": 14.637, "c": 8.439, "beta": 109.51}, "sites": [["Ba", "2a", 0, 0, 0], ["Ba", "4g", 0, 0.3292, 0], ["Ba", "4h", 0, 0.1656, 0.5], ["La", "2d", 0, 0.5, 0.5], ["Te", "4i", 0.2636, 0, 0.7433], ["Te", "8j", 0.2391, 0.3406, 0.7399]], "relaxed_in": "r²SCAN+rVV10", "starting_structure": "a calculated one from the Alexandria database"}, "values": {"filled_shells": {"Ba 5p": {"electrons_per_atom": 6.0, "centre_eV": -14.64, "lower_mark_eV": -14.9, "upper_mark_eV": -14.1}, "La 5d": {"electrons_per_atom": 2.0, "centre_eV": null, "lower_mark_eV": null, "upper_mark_eV": -0.6}, "La 4f": {"electrons_per_atom": 0.2, "centre_eV": -2.85, "lower_mark_eV": -4.5, "upper_mark_eV": -1.1}, "Te 5s": {"electrons_per_atom": 1.8, "centre_eV": -11.63, "lower_mark_eV": -12.6, "upper_mark_eV": -11.4}, "Te 5p": {"electrons_per_atom": 5.2, "centre_eV": -3.33, "lower_mark_eV": -4.1, "upper_mark_eV": -2.7}}, "states_at_the_fermi_level_per_eV_per_atom": 0.27, "mean_states_per_eV_per_atom_in_ranges_from_the_fermi_level": {"−1.5 to 0 eV": 0.056, "−0.3 to 0 eV": 0.21, "0 to 0.3 eV": 0.36, "0 to 1.5 eV": 1.28}, "shares_at_the_fermi_level_percent": {"Ba 5d": 64, "La 5d": 23, "Te 5p": 5, "La 4f": 4, "the rest": 4}, "states_at_the_fermi_level_per_eV_per_atom_of_its_element": {"Ba 5d": 0.41, "La 5d": 0.73, "La 4f": 0.12, "Te 5s": 0.001, "Te 5p": 0.028}}, "ground_state": {"method": "r²SCAN+rVV10", "program": "our DFT code", "energy_above_hull_meV_per_atom": 20, "magnetic_order": "none"}, "notes_on_the_results": {"notes": ["Part of La 5d lies far down, among the s bands, which pull its lower mark down to −9.2 eV, and can pull its centre too, which comes out at −3.59 eV, so neither is given as a value.", "Within 1.5 eV of the Fermi level the density of states, per eV and atom and averaged over about 0.1 eV, is highest (5.01) at +0.85 eV. It stays above half of that from +0.73 to +0.97 eV. Unaveraged, it is under 0.002, as in a gap or a very light band, from about −2.29 to −0.54 eV.", "The remaining notes are on the crystal's structure and ground state.", "The ground state's Fermi level lies about 0.5 eV above a gap of about 1.8 eV, with 1 electron between them for every 12 atoms."]}, "run_times": {"this_property": ["Our DFT code, r²SCAN+rVV10 single point with density of states, 2 runs (12 atoms, 5×5×5 k-mesh, 900-point k-mesh for the density of states): 91 to 99 s each on 16 vCPUs (AMD EPYC).", "Of these, the runs added for the analysis of the shells (methods run: r²SCAN+rVV10) used 26 vCPU-minutes.", "Of these, the runs added for the analysis of the Fermi level (methods run: r²SCAN+rVV10) used 24 vCPU-minutes.", "A calculation may also rest on runs that weren't added for it."]}}